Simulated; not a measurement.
{"formula": "(NH4)2B12H12", "space_group": "Fm-3", "property": "effective masses", "method": {"name": "r²SCAN+rVV10 without spin–orbit coupling or phonons, as the bare bands' conductivity masses, averaged over each edge's carriers at 300 K", "program": "The DFT code and BoltzTraP2 26.3.1"}, "notes": ["The distance to the next band is the least at one k-point, among the states within 0.1 eV of the edge.", "Coordinates of k are in the reciprocal axes of the conventional cell.", "The remaining notes are on the crystal's structure and ground state.", "In a crystal of molecules, the gap in r²SCAN+rVV10 was typically 35 to 45% narrower than by G₀W₀ in our tests."], "caution": "Some of these results are doubtful; see the notes after them.", "values": {"electron_mass_mₑ": 0.61, "electron_density_of_states_mass_mₑ": 0.59, "effective_density_of_conduction_states_at_300_K_per_cm3": 1.1e+19, "conduction_bottom_at": "Γ", "distance_to_the_next_conduction_band_eV": 0.79, "hole_mass_mₑ": 16, "hole_density_of_states_mass_mₑ": 22, "effective_density_of_valence_states_at_300_K_per_cm3": 2.6e+21, "valence_top_at": "X", "distance_to_the_next_valence_band_eV": 0.0}, "structure": {"cell": {"a": 10.742}, "sites": [["N", "8c", 0.25, 0.25, 0.25], ["H", "32f", 0.1949, 0.1949, 0.1949], ["H", "48h", 0, 0.1395, 0.2297], ["B", "48h", 0, 0.0823, 0.1341]], "relaxed_in": "r²SCAN+rVV10", "starting_structure": "a measured one from the Crystallography Open Database"}, "ground_state": {"method": "r²SCAN+rVV10", "program": "dft", "energy_above_hull_meV_per_atom": 0, "magnetic_order": "none"}, "notes_on_the_results": {"notes": ["HSE06 puts the valence top near k = (0.5, 0.5, 0), so the holes' masses may differ from these."], "on_the_method": {"known_error": "We have no test on crystals of molecules or on bands as narrow as its holes', whose masses depend strongly on the functional, and whose real carriers often hop as small polarons."}}, "run_times": {"this_property": ["r²SCAN+rVV10 single point with band energies, 5 runs (34 atoms, 3×3×3 k-mesh): from 5 s (bands at 18 k-points) to 14 s (bands at 320 k-points) on 16 vCPUs (AMD EPYC), summing to 44 s.", "r²SCAN+rVV10 single point with band energies (34 atoms, 3×3×3 k-mesh, bands at 1 k-point): 8 s on 4 vCPUs (AMD EPYC).", "BoltzTraP2, band interpolation and Boltzmann transport (34 atoms, 10 bands, 185 irreducible k-points): 6 s on 4 vCPUs (AMD EPYC).", "Together these used 13 vCPU-minutes."]}}